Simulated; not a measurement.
{"title": "CH₃* + H* → CH₄(g), at an adatom and the nearest rest atom (Ge–CH₃ and Sn–H) on Ge(111)-2×2 with adatoms", "sort": "recombinative desorption", "process": "epitaxy on Ge from the vapour, or its doping, pretreatment or contamination", "equation": "CH₃* + H* → CH₄(g)", "surface": "Ge(111)-2×2 with adatoms: one adatom over a second-layer atom (the T4 site) and one rest atom in each 2×2 unit, as a model of the clean face's larger reconstruction. It is clean but for the reacting site. The site is an adatom and the nearest rest atom (Ge and Sn), of which the first bears CH₃ and the second H. In the equation, * marks a group on the surface.", "series": [{"series": "recombinative desorption, as the reaction changes (crystal: Ge; face: (111)-2×2 with adatoms; cover of the other sites: none; site: an adatom and the nearest rest atom; site's atoms: Ge and Sn)", "what_changes": "the reaction", "here": "CH₃* + H* → CH₄(g), at an adatom and the nearest rest atom (Ge–CH₃ and Sn–H)"}, {"series": "recombinative desorption, as the site's atoms change (reaction: CH₃* + H* → CH₄(g); crystal: Ge; face: (111)-2×2 with adatoms; cover of the other sites: none; site: an adatom and the nearest rest atom)", "what_changes": "the site's atoms", "here": "at an adatom and the nearest rest atom (Ge–CH₃ and Sn–H)"}, {"series": "recombinative desorption, as the face changes (reaction: CH₃* + H* → CH₄(g); crystal: Ge; cover of the other sites: none; site's atoms: Ge and Sn)", "what_changes": "the face", "here": "(111)-2×2 with adatoms, at an adatom and the nearest rest atom (Ge–CH₃ and Sn–H)"}], "method": {"slab": "The slab has 8 atomic layers, and was built at the bulk's r²SCAN+rVV10 lattice constants. Its lowest two layers are held, as is the underside's ending of H. The top's reconstruction and cover were chosen, and weren't tested against others. For this record DFT relaxed all but the 36 held atoms of the slab's 116 (SnGe₉₈CH₁₆), in a periodic cell of 13.86 by 13.86 Å at 60° (1.66 nm²) that is 30 Å high.", "dft": "Plane-wave PAW DFT in our DFT code, with a cutoff of 510 eV (around which the plane waves fade out), a 2×2 mesh of k-points shifted from Γ by 0.5 and 0.5 of a step, Gaussian smearing of 0.02 eV and a dipole correction. Each gas is one molecule in a box, at the same cutoff. Structures were converged on r²SCAN+rVV10's own forces, to 0.03 eV/Å unless a doubt says otherwise, by our optimiser, in which a learned potential only chooses the next point. Each energy is then a single point with a search for lower electronic states, magnetic ones included. The values in HSE06-D3(BJ), rev-vdW-DF2 and RPBE are such single points on r²SCAN+rVV10's structures, and not those methods' own minima or saddles. RPBE has no dispersion term, so can put a state that dispersion binds, as it does a large adsorbed molecule, far too high.", "search": "Paths were searched with the potential PET-MAD (PET-MAD-S 1.6, learned from r²SCAN without spin), with D3(BJ) added. From 2 choices of reacting atoms it relaxed 99 poses with the bonds half made, tried to climb from 16 of them to saddles, and drove the bonds from 10 other starts, and found 5 paths, repeats included. 2 of the lowest paths were then tried in DFT. The record gives one that runs downhill from the gas if there is one, and otherwise the lowest, preferring those without side reactions. Each saddle has a negative curvature in DFT, and was followed down on both sides. A lower path, or another reaction altogether, may exist.", "zero_point_terms": "They are harmonic, from the vibrations of 16 atoms at and around the reacting bonds, with all the others held. Each is for r²SCAN+rVV10's own states, and needn't suit a method whose value is between others."}, "known_errors": ["This sort of step missed our check against measurements. Against 6 measured barriers to the desorption of H₂ from Si, Ge and diamond, and of HCl and HBr from Ge, with zero-point terms added and the lowest of our mechanisms for each, r²SCAN+rVV10 was off by 0.33 eV on average (15% of their mean size), and too high in 4. On the same structures the error was 0.34 eV (15%) in HSE06-D3(BJ), 0.43 eV (19%) in rev-vdW-DF2, 0.49 eV (21%) in RPBE. Of 8 differences over 0.3 eV between those cases, r²SCAN+rVV10 had the right sign in 8, and was off by 0.63 eV (39%) on average. Most of the references rest on desorption peaks with an assumed prefactor, and are uncertain by about 15%. The largest misses, on diamond, are each for one mechanism. ", "In 94 random steps of this kind, a second search with two to four times the tries found a path more than 0.1 eV lower, or one with no barrier, in 6, where barriers averaged 1.0 eV. Six slower ones hadn't ended, and neither search can find a mechanism that wasn't among its routes.", "On our structures, mostly of non-metals, VASP's single points repeated 133 of r²SCAN+rVV10's barriers to 0.008 eV on average (1% of their mean size), and 159 reaction energies to 0.012 eV (1%). A finer k-mesh moved such values by under 0.01 eV on average (under 1%), and by 0.17 eV at most.", "Energies are electronic ones, extrapolated to no smearing, with no zero-point, thermal or entropy terms and no spin–orbit coupling. They hold for this slab and coverage, and the slab's size wasn't varied for this case."], "reacting_bonds": {"site_and_mechanism": "the two groups join and leave", "bonds_to_form": ["C113–H112"], "bonds_to_break": ["Ge110–C113", "Sn3–H112"], "bonds_free_to_break_or_stay": ["Ge110–Ge4"]}, "outcome": "One saddle was found on the path.", "values": [{"quantity": "barrier", "definition": "The energy of the saddle less that of the surface before the step. The path itself starts 0.03 eV above the latter, and no barrier between those two was calculated.", "eV": {"r²SCAN+rVV10": 2.12, "HSE06-D3(BJ)": 2.28, "rev-vdW-DF2": 1.83, "RPBE": 2.04}, "agreement": "The slab's 3 methods with dispersion span 0.45 eV, or 21% of r²SCAN+rVV10's value.", "zero_point_term_to_add_eV": {"r²SCAN+rVV10": -0.07}}, {"quantity": "reverse barrier", "definition": "The energy of the saddle less that of the path's end.", "eV": {"r²SCAN+rVV10": 2.35, "HSE06-D3(BJ)": 2.45, "rev-vdW-DF2": 2.4, "RPBE": 2.68}, "agreement": "The slab's 3 methods with dispersion span 0.10 eV, or 4% of r²SCAN+rVV10's value.", "zero_point_term_to_add_eV": {"r²SCAN+rVV10": -0.13}}, {"quantity": "reaction energy", "definition": "The energy of the products apart less that of the surface before the step. It's negative where the step releases energy. The surface after is the lowest of 2 relaxed forms.", "eV": {"r²SCAN+rVV10": -0.15, "HSE06-D3(BJ)": -0.07, "rev-vdW-DF2": -0.48, "RPBE": -0.66}, "agreement": "The slab's 3 methods with dispersion agree on the sign, and span 0.41 eV, or 273% of r²SCAN+rVV10's value. RPBE, without dispersion, has the same sign as r²SCAN+rVV10.", "zero_point_term_to_add_eV": {"r²SCAN+rVV10": 0.04}}, {"quantity": "reaction energy before anything leaves", "definition": "The energy of the path's end less that of the surface before the step.", "eV": {"r²SCAN+rVV10": -0.24, "HSE06-D3(BJ)": -0.18, "rev-vdW-DF2": -0.57, "RPBE": -0.65}, "agreement": "The slab's 3 methods with dispersion agree on the sign, and span 0.39 eV, or 162% of r²SCAN+rVV10's value. RPBE, without dispersion, has the same sign as r²SCAN+rVV10.", "zero_point_term_to_add_eV": {"r²SCAN+rVV10": 0.07}}, {"quantity": "desorption energy of what leaves", "definition": "The energy of the products apart less that of the path's end. It includes the surface's relaxation afterwards, and no barrier to it was searched for.", "eV": {"r²SCAN+rVV10": 0.08, "HSE06-D3(BJ)": 0.11, "rev-vdW-DF2": 0.09, "RPBE": -0.01}, "agreement": "The slab's 3 methods with dispersion agree on the sign, and span 0.03 eV.", "zero_point_term_to_add_eV": {"r²SCAN+rVV10": -0.02}}], "rate_constants": {"about": "log₁₀ of rates in s⁻¹ over one saddle at one site, by harmonic transition-state theory. Each takes its method's energies, and r²SCAN+rVV10's quantum vibrations of the atoms that the zero-point terms cover, with those under 50 cm⁻¹ raised to that. The spread is that of the methods with dispersion. It isn't the whole error, since tunnelling, other paths, anharmonic motion and the other atoms' entropy are left out. None is given where a barrier is too low for the theory, or from a molecule that the method binds by under 3kT. They haven't been checked against measurements, and aren't rates of growth or etching.", "tables": [{"of": "From the surface before the step over the saddle.", "rates": [{"celsius": 300, "log10_per_second": {"r²SCAN+rVV10": -5.2, "HSE06-D3(BJ)": -6.6, "rev-vdW-DF2": -2.7, "RPBE": -4.5}, "spread_in_decades": 3.9}, {"celsius": 400, "log10_per_second": {"r²SCAN+rVV10": -2.4, "HSE06-D3(BJ)": -3.6, "rev-vdW-DF2": -0.3, "RPBE": -1.9}, "spread_in_decades": 3.3}, {"celsius": 500, "log10_per_second": {"r²SCAN+rVV10": -0.4, "HSE06-D3(BJ)": -1.5, "rev-vdW-DF2": 1.4, "RPBE": 0.1}, "spread_in_decades": 2.9}]}]}, "notes": ["HSE06-D3(BJ)'s values are less sure, since the program warned of the saddle (dispersion reference change)."], "states": {"about": "All of these are r²SCAN+rVV10's, unless a key names another method. An atom's number is its place in the cell, and a bonded neighbour is any atom within about 1.3 times the sum of the covalent radii, which at a saddle can be a mere contact. Energies count from the surface before the step, with any arriving gas far away. An imaginary wavenumber is from DFT's curvature along a direction that the optimiser's model gave, so its size is a lower limit. Stiff vibrations are the harmonic ones above 1300 cm⁻¹, of the atoms around the reacting bonds alone. Bader's charges are left out where their basins were doubtful, and on a slab with covalent bonds between like atoms, where their signs can mislead. Löwdin's are on another scale, and are too positive by the electrons that their orbitals miss, as their mean shows. A slab's gap and edges are those of the whole thin slab at its k-points, surface states and underside included, so they aren't the material's own. Those points omit Γ, so they can overstate even the slab's gap, and serve only to compare states. Where a molecule has no bound empty level, its LUMO is a state of its box. The dipole is the whole cell's, and is positive where its positive end is on top.", "in_order": [{"state": "the surface before the step", "is": "a minimum", "energy_eV": 0.0, "lengths_Å": {"C113–H112": 4.91, "Ge110–C113": 1.97, "Sn3–H112": 1.72, "Ge110–Ge4": 2.59}, "stiff_vibrations_per_cm": [1440, 1443, 1842, 3037, 3136, 3137], "bonded_neighbours_Å": {"Sn3": "H112 1.72, Ge15 2.58, Ge14 2.58, Ge17 2.59", "Ge4": "Ge16 2.47, Ge13 2.51, Ge18 2.52, Ge110 2.59", "Ge110": "C113 1.97, Ge4 2.59, Ge2 2.60, Ge6 2.60, Ge16 2.91", "H112": "Sn3 1.72", "C113": "H115 1.09, H116 1.09, H114 1.09, Ge110 1.97"}, "loewdin_charges_e": {"Sn3": 0.34, "Ge4": -0.02, "Ge110": 0.35, "H112": -0.08, "C113": -0.69, "mean of all atoms": 0.03}, "gap_eV": {"r²SCAN+rVV10": 0.49, "HSE06-D3(BJ)": 0.75}, "band_edges_from_the_vacuum_eV": {"r²SCAN+rVV10": {"highest_filled": -4.51, "lowest_empty": -4.03}, "HSE06-D3(BJ)": {"highest_filled": -4.61, "lowest_empty": -3.86}}, "dipole_e_Å": 0.01}, {"state": "the path's start", "is": "a minimum", "energy_eV": 0.03, "lengths_Å": {"C113–H112": 4.91, "Ge110–C113": 1.98, "Sn3–H112": 1.72, "Ge110–Ge4": 2.59}}, {"state": "the saddle", "is": "a saddle", "energy_eV": 2.12, "lengths_Å": {"C113–H112": 1.64, "Ge110–C113": 2.43, "Sn3–H112": 1.92, "Ge110–Ge4": 2.86}, "angles_deg": {"Ge110–C113–H112": 128, "Sn3–H112–C113": 136}, "imaginary_wavenumber_per_cm": 1179, "stiff_vibrations_per_cm": [1350, 1409, 3094, 3254, 3303], "bonded_neighbours_Å": {"Sn3": "H112 1.92, Ge15 2.60, Ge14 2.61, Ge17 2.61", "Ge4": "Ge16 2.47, Ge13 2.51, Ge18 2.51, Ge110 2.86", "Ge110": "C113 2.43, Ge2 2.62, Ge6 2.62, Ge4 2.86, Ge16 2.87", "H112": "Sn3 1.92", "C113": "H115 1.08, H116 1.08, H114 1.08, Ge110 2.43"}, "loewdin_charges_e": {"Sn3": 0.24, "Ge4": 0.01, "Ge110": 0.18, "H112": 0.04, "C113": -0.6, "mean of all atoms": 0.03}, "gap_eV": {"r²SCAN+rVV10": 0.51, "HSE06-D3(BJ)": 0.78}, "dipole_e_Å": -0.06}, {"state": "the path's end", "is": "a minimum", "energy_eV": -0.24, "lengths_Å": {"C113–H112": 1.09, "Ge110–C113": 3.7, "Sn3–H112": 3.55, "Ge110–Ge4": 2.62}, "bonded_neighbours_Å": {"Sn3": "Ge14 2.67, Ge15 2.67, Ge17 2.67", "Ge4": "Ge16 2.49, Ge13 2.50, Ge18 2.50, Ge110 2.62", "Ge110": "Ge16 2.59, Ge4 2.62, Ge2 2.63, Ge6 2.64", "H112": "C113 1.09", "C113": "H114 1.09, H112 1.09, H115 1.09, H116 1.09"}, "loewdin_charges_e": {"Sn3": 0.1, "Ge4": 0.03, "Ge110": 0.11, "H112": 0.2, "C113": -0.65, "mean of all atoms": 0.03}, "gap_eV": {"r²SCAN+rVV10": 0.57, "HSE06-D3(BJ)": 0.84}, "dipole_e_Å": -0.22}, {"state": "the surface after the step", "is": "a minimum", "lengths_Å": {"Ge110–Ge4": 2.62}, "bonded_neighbours_Å": {"Sn3": "Ge14 2.67, Ge17 2.67, Ge15 2.67", "Ge4": "Ge16 2.49, Ge13 2.50, Ge18 2.50, Ge110 2.62", "Ge110": "Ge16 2.59, Ge4 2.62, Ge2 2.63, Ge6 2.64"}, "loewdin_charges_e": {"Sn3": 0.11, "Ge4": 0.02, "Ge110": 0.1, "mean of all atoms": 0.03}, "gap_eV": {"r²SCAN+rVV10": 0.58, "HSE06-D3(BJ)": 0.85}, "band_edges_from_the_vacuum_eV": {"r²SCAN+rVV10": {"highest_filled": -4.77, "lowest_empty": -4.19}, "HSE06-D3(BJ)": {"highest_filled": -4.83, "lowest_empty": -3.98}}, "dipole_e_Å": -0.25}, {"state": "the leaving gas", "is": "a molecule of CH₄", "lengths_Å": {"C113–H112": 1.09}, "bonded_neighbours_Å": {"H112": "C113 1.09", "C113": "H114 1.09, H116 1.09, H115 1.09, H112 1.09"}, "loewdin_charges_e": {"H112": 0.21, "C113": -0.65, "mean of all atoms": 0.04}, "homo_lumo_gap_eV": {"r²SCAN+rVV10": 9.74, "HSE06-D3(BJ)": 10.18}}]}, "structures": {"about": "Positions in Å of the reacting groups and the atoms that hold them, with the vacuum along +z. The slab is periodic in its plane, so two bonded atoms may be printed a cell apart. The minima and saddles are r²SCAN+rVV10's.", "the path's start": "Ge2 9.42 0.18 18.12; Sn3 5.77 2.00 18.39; Ge4 12.47 2.00 18.12; Ge6 9.42 3.83 18.12; Ge13 13.69 -0.11 17.53; Ge14 7.02 -0.07 17.48; Ge15 3.36 2.01 17.45; Ge16 10.39 2.01 16.78; Ge17 7.01 4.08 17.48; Ge18 13.69 4.12 17.53; Ge110 10.41 2.01 19.69; H112 5.74 2.00 20.11; C113 10.40 2.01 21.67; H114 11.42 2.00 22.03; H115 9.89 2.90 22.02; H116 9.87 1.12 22.02", "the saddle": "Ge2 9.36 0.13 18.06; Sn3 5.72 2.00 18.59; Ge4 12.51 2.00 18.13; Ge6 9.36 3.88 18.06; Ge13 13.69 -0.12 17.53; Ge14 6.95 -0.01 17.47; Ge15 3.36 2.01 17.49; Ge16 10.40 2.01 16.86; Ge17 6.95 4.02 17.47; Ge18 13.69 4.13 17.53; Ge110 10.13 2.01 19.72; H112 6.50 2.00 20.34; C113 8.03 2.00 20.95; H114 7.99 2.00 22.03; H115 8.03 2.96 20.45; H116 8.03 1.06 20.44", "the path's end": "Ge2 9.31 0.08 18.01; Sn3 5.77 2.00 19.01; Ge4 12.59 2.01 18.03; Ge6 9.31 3.94 18.02; Ge13 13.74 -0.15 17.50; Ge14 6.87 0.10 17.51; Ge15 3.56 2.01 17.51; Ge16 10.39 2.02 16.86; Ge17 6.87 3.92 17.51; Ge18 13.75 4.16 17.50; Ge110 10.39 2.00 19.45; H112 7.57 2.00 22.07; C113 8.50 2.00 22.63; H114 8.29 2.00 23.70; H115 9.07 2.89 22.38; H116 9.08 1.11 22.38"}, "run_times": ["relaxations with the learned potential PET-MAD and D3(BJ) (116 atoms): 30 s on 8 vCPUs (AMD EPYC).", "search for the step's paths with the learned potential PET-MAD and D3(BJ) (116 atoms): 2,145 s on 16 vCPUs (AMD EPYC).", "r²SCAN+rVV10 relaxation in our DFT code, with the learned potential PET-MAD choosing the steps, 3 runs (111 to 116 atoms): 110 to 663 s each on 16 vCPUs (AMD EPYC, Intel Xeon).", "r²SCAN+rVV10 single point in our DFT code, with a search for lower electronic states, 4 runs (111 to 116 atoms): 440 to 1,024 s each on 16 vCPUs (AMD EPYC, AMD EPYC 9755, Intel Xeon).", "r²SCAN+rVV10 search for saddles and their ends in our DFT code, with the learned potential PET-MAD choosing the steps (116 atoms): 2,753 s on 32 vCPUs (AMD EPYC).", "r²SCAN+rVV10 single point in our DFT code, with a search for lower electronic states, 3 runs (116 atoms): 256 to 314 s each on 32 vCPUs (AMD EPYC).", "r²SCAN+rVV10 relaxation of a molecule in our DFT code, with the learned potential PET-MAD choosing the steps (5 atoms): 16 s on 8 vCPUs (AMD EPYC).", "r²SCAN+rVV10 single point of a molecule in our DFT code, with a search for lower electronic states (5 atoms): 18 s on 8 vCPUs (AMD EPYC 9755).", "rev-vdW-DF2 single point of a molecule in our DFT code, with a search for lower electronic states (5 atoms): 17 s on 8 vCPUs (AMD EPYC 9755).", "RPBE single point of a molecule in our DFT code, with a search for lower electronic states (5 atoms): 6 s on 8 vCPUs (AMD EPYC 9755).", "HSE06-D3(BJ) single point of a molecule in our DFT code, with a search for lower electronic states (5 atoms): 14 s on 8 vCPUs (AMD EPYC 9755).", "rev-vdW-DF2 single point in our DFT code, with a search for lower electronic states (116 atoms): 564 s on 16 vCPUs (Intel Xeon).", "RPBE single point in our DFT code, with a search for lower electronic states (116 atoms): 402 s on 16 vCPUs (Intel Xeon 6975P-C).", "HSE06-D3(BJ) single point in our DFT code, with a search for lower electronic states (116 atoms): 40 s on one H100.", "rev-vdW-DF2 single points on 3 structures in our DFT code, with a search for lower electronic states (116 atoms): 2,331 s on 16 vCPUs (Intel Xeon Platinum 8488C).", "RPBE single points on 3 structures in our DFT code, with a search for lower electronic states (116 atoms): 780 s on 16 vCPUs (AMD EPYC).", "HSE06-D3(BJ) single points on 3 structures in our DFT code, with a search for lower electronic states (116 atoms): 120 s on one H100.", "r²SCAN+rVV10 force constants by finite differences in our DFT code, 4 runs (111 to 116 atoms): 3,236 to 9,042 s each on 16 vCPUs (AMD EPYC, Intel Xeon).", "r²SCAN+rVV10 force constants by finite differences in our DFT code (5 atoms): 90 s on 8 vCPUs (AMD EPYC 9755)."]}